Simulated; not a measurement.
{"formula": "HoAsS", "space_group": "Pnma", "property": "lattice thermal conductivity", "of": {"temperature_K": 300}, "method": {"name": "the phonons' Boltzmann equation with three-phonon, four-phonon and isotope scattering but none by electrons, and wave-like tunnelling between branches, on forces from r²SCAN", "program": "Our DFT code, phono3py 4.13 and FourPhonon 1.3, with our own scripts for the force constants", "known_error": "In our test of r²SCAN near 300 K on 44 crystals that are bonded in three dimensions, it lay typically 13% above single crystals' measured values and 50% above polycrystals', and one in ten was off by a factor of 2. None of those was a metal or a magnet, or held hydrogen."}, "notes": ["The crystal is taken as perfectly ordered, and any mixing of its elements on one kind of site, as in a solid solution, would usually lower the conductivity, and greatly if their masses differ widely.", "The conductivity is a mean over directions, for the perfect lattice as it is at 0 K, whether or not that survives to this temperature.", "The force constants were fitted to the forces in 118 randomly displaced supercells, without the long-range forces of Born charges, which need a gap.", "In r²SCAN the crystal has no gap, or one of under 0.1 eV. Heat that electrons carry, which is most of a good metal's, is left out, and so is their scattering of phonons. In our test, InAs, InSb and black phosphorus, whose calculated gaps are under 0.1 eV, came within 13% of their measured conductivities. Cu, TiC and θ-TaN came within 15% of the lattice's part in published calculations that have that scattering, but W was 4 times as high. Al was about 2 to 3.5 times as high as published even without it. TiN, HfN, TaC and NbC, which were checked for their high values, were 4 to 9 times as high as published lattice parts.", "The strongest bonds set the cubic forces' share, which says little of a loosely held atom.", "The carriers' medians are weighted by the heat that each mode carries, and that of the free path needn't be the product of the other two. These medians follow whichever modes still carry the heat, so more scattering can raise them.", "The carriers' speed along a direction is only its part that way, and the figures that name no direction are of the mean.", "Branches are counted from the lowest at each wavevector.", "The phonons' mesh has 765 wavevectors, and a listed mode's share of the heat is that of all its equivalent wavevectors together. The modes nearest Γ also stand for the longer waves that the mesh misses, so their shares, and those of the lowest frequencies, depend on the mesh.", "Tunnelling between branches is in the conductivity, and is left out of the shares of the heat and of the medians.", "The grains' walls are taken to scatter every phonon. The values by axis within one grain include tunnelling.", "The 4f levels of Ho, which scatter phonons and hold heat in a real crystal, are left out.", "The heat capacity and the diffusivity too are the vibrations' alone.", "The supercells' electrons are smeared by 0.2 eV, which weakens any anomaly that comes from the Fermi surface.", "Wavevectors q are in the reciprocal axes of the conventional cell.", "Our tests of these vibrations against measurement had no crystal with a partly filled 4f shell in the core.", "The remaining notes are on the crystal's structure and ground state.", "Ho is calculated as trivalent, with its 4f electrons held in the core, so their moment and levels are left out. Its PAW file is pslibrary's, regenerated with an added f projector that was set by agreement with VASP."], "caution": "Some of these results are doubtful; see the notes after them.", "values": {"conductivity_W_per_m_K": 8.9, "conductivity_by_axis_W_per_m_K": {"a": 4.2, "b": 12, "c": 11}, "isotopically_pure_conductivity_W_per_m_K": 9.0, "conductivity_in_100_nm_grains_W_per_m_K": 6.5, "conductivity_by_axis_within_one_100_nm_grain_W_per_m_K": {"a": 2.4, "b": 8.9, "c": 8.0}, "frequency_below_which_heat_is_carried_in_100_nm_grains_cm-1": {"50%": 98, "90%": 194}, "percent_of_heat_by_the_lowest_three_branches_in_100_nm_grains": 23, "lattice_thermal_diffusivity_mm2_per_s": 4.7, "isochoric_heat_capacity_MJ_per_m3_K": 1.9, "heat_carriers": {"median_free_path_nm": 24, "median_speed_km_per_s": 2.2, "median_lifetime_ps": 12, "percent_of_heat_capacity_that_carries_half_the_heat": 5.2}, "heat_carriers_along_the_best_direction": {"median_speed_km_per_s": 1.7, "median_lifetime_ps": 11, "percent_of_heat_capacity_that_carries_half_the_heat": 3.9}, "heat_carriers_along_the_worst_direction": {"median_speed_km_per_s": 1.9, "median_lifetime_ps": 18, "percent_of_heat_capacity_that_carries_half_the_heat": 0.34}, "frequency_below_which_heat_is_carried_cm-1": {"50%": 86, "90%": 158}, "percent_of_heat_by_frequency_cm-1": {"0 to 25": 6, "25 to 50": 20, "50 to 75": 13, "75 to 100": 21, "100 to 125": 18, "125 to 150": 10, "150 to 175": 2, "175 to 200": 2, "200 to 225": 2, "225 to 250": 1, "over 250": 4}, "percent_of_heat_by_branch": {"1": 11, "2": 11, "3": 11, "4": 5, "5": 8, "6": 3, "7 to 36": 52}, "modes_that_carry_the_most_heat": [{"branch": 3, "at": "q = (1/3, 0, 0)", "equivalent_wavevectors": 2, "frequency_cm-1": 31, "speed_km_per_s": 4.5, "lifetime_ps": 77, "percent_of_heat": 1.9}, {"branch": 3, "at": "q = (0, 0, 1/15)", "equivalent_wavevectors": 2, "frequency_cm-1": 28, "speed_km_per_s": 4.7, "lifetime_ps": 77, "percent_of_heat": 1.7}, {"branch": 3, "at": "q = (0, 1/17, 0)", "equivalent_wavevectors": 2, "frequency_cm-1": 26, "speed_km_per_s": 4.9, "lifetime_ps": 72, "percent_of_heat": 1.4}, {"branch": 5, "at": "q = (1/3, 0, 1/15)", "equivalent_wavevectors": 4, "frequency_cm-1": 39, "speed_km_per_s": 4.3, "lifetime_ps": 40, "percent_of_heat": 1.3}, {"branch": 5, "at": "q = (1/3, 1/17, 0)", "equivalent_wavevectors": 4, "frequency_cm-1": 38, "speed_km_per_s": 4.2, "lifetime_ps": 37, "percent_of_heat": 1.2}, {"branch": 2, "at": "q = (1/3, 1/17, 0)", "equivalent_wavevectors": 4, "frequency_cm-1": 25, "speed_km_per_s": 2.9, "lifetime_ps": 64, "percent_of_heat": 1.0}, {"branch": 1, "at": "q = (1/3, 1/17, 1/15)", "equivalent_wavevectors": 8, "frequency_cm-1": 29, "speed_km_per_s": 2.7, "lifetime_ps": 42, "percent_of_heat": 1.0}, {"branch": 5, "at": "q = (1/3, 1/17, 1/15)", "equivalent_wavevectors": 8, "frequency_cm-1": 47, "speed_km_per_s": 4.4, "lifetime_ps": 16, "percent_of_heat": 1.0}], "heat_capacity_weighted_anharmonic_linewidth_percent_of_frequency": 0.74, "cubic_forces_at_classical_thermal_displacements_percent_of_harmonic": 16, "four_phonon_percent_of_heat_carrying_phonons_scattering": 9, "tunnelling_percent_of_conductivity": 1}, "structure": {"cell": {"a": 16.877, "b": 3.792, "c": 3.822}, "sites": [["Ho", "4c", 0.1456, 0.25, 0.2359], ["As", "4c", 0.0011, 0.25, 0.72], ["S", "4c", 0.3128, 0.25, 0.2382]], "relaxed_in": "r²SCAN", "starting_structure": "a calculated one from the Open Quantum Materials Database"}, "ground_state": {"method": "r²SCAN", "program": "our DFT code", "energy_above_hull_meV_per_atom": 0, "magnetic_order_without_4f_moments": "none"}, "notes_on_the_results": {"notes": ["The conductivity would be 13% higher without four-phonon scattering, and 5% lower in the relaxation-time approximation.", "Our own correction for the longest sound waves, which phono3py's mesh samples poorly, gives 7% of the conductivity.", "By the fitted force constants, the lowest optical mode at Γ is 44 cm⁻¹, moving the atoms mostly along b, with 83% of its kinetic energy on Ho and 14% on S; and the lowest mode of the waves that double the cell, at q = (1/2, 0, 0), is 24 cm⁻¹, moving the atoms mostly along b, with 63% of its kinetic energy on Ho, 26% on As and 11% on S. Under 40 cm⁻¹ the fit can be off by tens of cm⁻¹, and can hide a weak instability. A mode can be low because its atoms are heavy, so these shares needn't show which atom is held most loosely.", "A separate calculation of its harmonic spectrum, by frozen waves, found no imaginary mode at its own wavevectors.", "The remaining notes are on the crystal's structure and ground state.", "The ground state's bands, in r²SCAN, touch or overlap only slightly, and that functional can close a real gap."]}, "run_times": {"this_property": ["Drawing of randomly displaced supercells: 2 s on 4 vCPUs (AMD EPYC).", "Our DFT code, r²SCAN single point, 122 runs: from 23 s (36 atoms, 30 k-points) to 1.8 min (60 atoms, 36 k-points) on 16 vCPUs, summing to 2.0 h.", "phono3py and FourPhonon, phonon Boltzmann transport with three-phonon scattering and randomly sampled four-phonon processes, after a fit of force constants to given forces (12 atoms, 765 three-phonon q-points): 4.3 min on 16 vCPUs (AMD EPYC).", "Together these used 33 vCPU-hours."]}}